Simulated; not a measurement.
{"formula": "Ca3Mg2Zn", "space_group": "Cmcm", "property": "plasma frequency and Fermi velocity", "method": {"name": "r²SCAN", "program": "The DFT code and BoltzTraP2 26.3.1", "known_error": "In our tests on 28 metals, its plasma frequencies missed the measured ones by 13% in the median and were mostly too high, most of all in the magnets Fe and FeSn, at 1.7 and 2.6 times the measured."}, "notes": ["BoltzTraP2 interpolated the bands from 4912 irreducible k-points. The sums over the Fermi surface are at 300 K, without spin–orbit coupling. The plasma frequency is Drude's, unscreened. All electrons are taken to have one mean free path λ, which isn't calculated. Correlations that make electrons heavier are left out.", "These are the figures of the magnetic order that is given, and can change much with that order."], "caution": "The crystal's structure or ground state is in some doubt; see the notes after the results.", "values": {"plasma_frequency_eV": 3.18, "rms_fermi_velocity_1e5_m_per_s": 4.02, "resistivity_times_mean_free_path_1e-16_ohm_m2": 21.2, "lowest_plasma_frequency_eV": 2.89, "highest_plasma_frequency_eV": 3.38, "resistivity_times_mean_free_path_along_best_axis_1e-16_ohm_m2": 18.4, "resistivity_times_mean_free_path_along_worst_axis_1e-16_ohm_m2": 26.4, "spin_polarisation_of_current_percent": 5}, "structure": {"cell": {"a": 9.632, "b": 11.583, "c": 6.36}, "sites": [["Ca", "4c", 0, 0.0775, 0.25], ["Ca", "8g", 0.1773, 0.7678, 0.25], ["Mg", "8e", 0.3377, 0, 0], ["Zn", "4c", 0, 0.3398, 0.25]], "relaxed_in": "r²SCAN", "starting_structure": "a calculated one from the Alexandria database"}, "ground_state": {"method": "r²SCAN", "program": "dft", "energy_above_hull_meV_per_atom": 95, "magnetic_order": "ferromagnetic", "kind_of_order_is_decided_in_this_method": false}, "notes_on_the_results": {"notes": ["The plasma frequency is 3.38 eV along c, 3.24 along a and 2.89 along b, with a root mean square of 3.18.", "The resistivity times λ is 18.4 × 10⁻¹⁶ Ω m² along c, 20.2 along a and 26.4 along b, with a harmonic mean of 21.2.", "The mean plasma frequency is 2.30 eV for the majority spin and 2.19 eV for the minority spin, which add in squares. In these sums the two spins have 0.38 and 0.32 states per eV and atom, with root-mean-square velocities of 3.96 and 4.09 × 10⁵ m/s. With one relaxation time, the current's spin polarisation is 5%, in favour of the majority spin.", "The remaining notes are on the crystal's structure and ground state.", "Another structure of this formula, one from Alexandria in space group P4/mmm, lies 69 meV per atom below the crystal.", "The magnetic order is undecided, since the lowest states are too close to rank with confidence. DFT often gives a metal weak moments that the real one lacks, so this one's may not be real."]}, "run_times": {"this_property": ["r²SCAN single point with band energies, 16 runs (12 atoms, 250 k-points, spin-polarised): from 29 s (bands at 112 k-points) to 2.2 min (bands at 983 k-points) on 16 vCPUs, summing to 20 min.", "BoltzTraP2, band interpolation and Boltzmann transport, 5 runs (12 atoms, 15 bands): from 3 s (45 irreducible k-points) to 20 s (1,812 irreducible k-points) on 4 vCPUs (Intel Xeon), summing to 41 s.", "BoltzTraP2, band interpolation and Boltzmann transport (12 atoms, 15 bands, 4,912 irreducible k-points): 78 s on 32 vCPUs (Intel Xeon).", "Together these used 6.1 vCPU-hours."]}}